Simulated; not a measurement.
{"material": "amorphous Nb₂O₅", "defect": "interstitial H", "method": "These results are calculated by density functional theory, in the hybrid HSE06 unless a key names another functional. The film is modelled by 6 periodic cells, with no surface, which were chosen from 8 for a low energy and a wide gap. First the learned potential PET-MAD-S 1.6 quenched them from the melt at about 60 K/ps, with springs to keep hot anions from pairing. r²SCAN then aged each by keeping whichever of over 100 local disturbances lowered it, and r²SCAN+rVV10 relaxed it to zero stress. Plain r²SCAN then relaxed its atoms once more. Each site is a random hollow of a cell. The film only relaxes about the defect, and isn't melted or annealed with it, so an impurity that was there during growth may be bonded otherwise. The search can move the defect by a bond or more, and to another place at each charge. Our plane-wave PAW DFT code relaxed each charge at fixed volume and spin, first in r²SCAN (500 eV) from distorted starts and from the neighbouring charges' structures, and then in HSE06 (450 eV) from the best of those, at Γ. Spin–orbit coupling and zero-point motion are left out. Charged cells have Kumagai and Oba's correction, and vertical levels that of Gake et al., both in our own code, with the film's dielectric constants from perturbation theory in r²SCAN, at Γ in one to three of its cells. A carrier that is trapped away from the defect gets a point charge of its own, even in a neutral cell. Where such a neutral has one pair and no spin, the defect's point charge is shifted by the dipole of the ions' moves. With a distant carrier the correction is rough, and can be off by more than the error stated below.", "known_error": "In our tests, mostly on vacancies, H and main-group guests in oxides and nitrides, a site's thermodynamic level in HSE06 moved by 0.05 eV in VASP at the same structures (root mean square), by 0.2 in a cell four times as large, and by 0.2 with 60% more starts, which moved a mean of six sites by 0.1. Most hardly moved, and a few by 1 eV or more. Those starts moved HSE06's vertical levels by 0.4 eV, and formation energies in both HSE06 and r²SCAN by 0.2, apart from two sites in Si₃N₄. Where we compared them, HSE06's gaps of such cells lay from about 1.5 eV under measured ones (SiO₂ and AlN) to about 1 over (Nb₂O₅), so whether a level near an edge is in a real film's gap isn't settled.", "check_against_measurements": "In HSE06, eleven vertical levels in amorphous oxides were 0.9 eV from measured absorption, photoemission and detrapping energies (root mean square), which misses our bar of 0.6, though an absorption also has the attraction that these leave out. The error in a change was 1.2 eV, against 2.1 for predicting none. HSE06's thermodynamic levels in two silicate glasses failed against redox potentials in melts: under 80% of pairs were in order, and changes were worse than predicting none. A melt compensates each charge and these cells don't, and the errors follow the defect's charge, by about 1 eV for each unit.", "warnings": ["Some of these results are doubtful; see the notes after them."], "definitions": "A level is the Fermi level at which two relaxed charges are equal in energy, whatever barrier lies between them. A vertical level keeps the atoms of its first charge, and has no attraction between electron and hole. Each method's edges are its own highest filled and lowest empty levels of the same cell with nothing added. They can be tail states, and they and the film's own traps can lie on the miscoordinated atoms that a fast quench leaves. U is the level at which a charge gains an electron less that at which it loses one. It is given only at sites where every carrier is on or beside the defect, so its mean needn't be the difference of the mean levels. A carrier counts as spread if under about half of it lies in a sphere of 15 atoms' volume. So small a cell can't hold a shallow, hydrogen-like state. A state with no unpaired electron is spin-restricted. Each method has its own state of each charge, which is the lowest that it found before any correction, except that one with a spread carrier has to be 0.7 eV lower to count, and one with a carrier trapped elsewhere 0.5 eV. Charges that weren't tried can be lower, as the film itself can trap further carriers. A bond is any contact within 0.45 Å of the covalent radii's sum that no third atom bridges at over 80°. But two cations, or two anions, that have two N or O neighbours in common count as bonded only if they share a filled orbital near the gap. Formation energies have the Fermi level at the method's own valence edge, and exchange atoms with H₂ molecules. They leave out what the glass itself gained, where undoing the defect shows a gain. An atom's spin or share is that in its Voronoi cell. Where a state lists contacts between the film's cations, two that have an N or O neighbour in common appear only if they share a filled orbital near the gap. A real bond can be missing from that list.", "charges_tried": ["+1", "0", "−1"], "site": "4 of 6", "place_angstrom": [10.61, 3.66, 6.79], "the_host_cells_atoms_by_number_of_bonds_in_r2scan": {"Nb": {"5": 10, "6": 20}, "O": {"2": 56, "3": 18, "4": 1}}, "structure_before_relaxing_made_from_the_r2scan_host": {"lattice_angstrom": [[11.146, -0.055, -0.08], [-0.055, 11.798, -0.099], [-0.082, -0.099, 11.873]], "positions_angstrom": {"Nb1": [10.47, 2.58, 9.52], "Nb2": [3.68, 3.13, -0.03], "Nb3": [6.65, 0.6, 6.44], "Nb4": [0.26, 9.41, 7.47], "Nb5": [9.34, 5.57, 2.59], "Nb6": [10.39, 7.79, 9.98], "Nb7": [5.37, 7.51, 9.48], "Nb8": [9.34, 8.76, 0.7], "Nb9": [3.93, 10.33, 2.14], "Nb10": [6.55, 10.57, 11.23], "Nb11": [3.1, 10.38, 9.17], "Nb12": [10.72, 11.57, 2.55], "Nb13": [5.12, 1.11, 9.78], "Nb14": [1.64, 2.27, 4.47], "Nb15": [2.14, 8.48, 4.59], "Nb16": [8.11, 5.39, 8.42], "Nb17": [1.86, 1.75, 8.07], "Nb18": [5.87, 4.78, 1.79], "Nb19": [5.63, 8.73, 5.91], "Nb20": [1.47, 5.82, 3.43], "Nb21": [4.78, 4.15, 8.22], "Nb22": [3.64, 6.84, 0.79], "Nb23": [1.7, 0.52, 11.79], "Nb24": [6.46, 5.13, 5.18], "Nb25": [0.69, 5.01, 11.75], "Nb26": [6.64, 7.96, 3.22], "Nb27": [9.17, 11.28, 8.78], "Nb28": [8.69, 2.43, 3.81], "Nb29": [9.97, 0.53, 5.99], "Nb30": [5.19, 1.92, 3.35], "O31": [2.79, 11.34, 1.15], "O32": [0.78, 3.27, 8.57], "O33": [10.88, 1.05, 7.68], "O34": [3.73, 1.15, 11.25], "O35": [7.71, 8.61, 1.93], "O36": [5.5, 10.5, 0.78], "O37": [5.22, 9.15, 3.36], "O38": [7.05, 2.05, 2.93], "O39": [9.3, 6.78, 8.54], "O40": [10.98, 8.51, 11.62], "O41": [3.54, 8.6, 1.35], "O42": [7.61, 10.67, 9.28], "O43": [3.34, 0.56, 8.66], "O44": [4.88, 2.85, 1.57], "O45": [8.71, 8.02, 10.79], "O46": [10.67, 11.26, 4.52], "O47": [3.74, 8.68, 8.97], "O48": [4.46, 7.05, 11.06], "O49": [5.46, 6.65, 2.04], "O50": [0.68, 8.82, 5.71], "O51": [0.25, 0.19, 0.81], "O52": [9.5, 3.63, 2.65], "O53": [5.95, 8.1, 7.56], "O54": [1.2, 4.05, 4.24], "O55": [2.27, 4.12, 11.06], "O56": [5.87, 1.33, 8.02], "O57": [7.53, 4.72, 1.22], "O58": [9.52, 0.96, 10.0], "O59": [4.6, 4.92, 0.31], "O60": [10.79, 3.33, 11.17], "O61": [5.64, 4.2, 3.63], "O62": [5.65, 6.83, 4.95], "O63": [2.4, 6.55, 4.9], "O64": [10.42, 2.09, 4.99], "O65": [6.57, 4.01, 8.55], "O66": [7.74, 6.12, 3.52], "O67": [3.76, 8.74, 5.72], "O68": [7.66, 5.62, 6.64], "O69": [9.22, 3.83, 8.86], "O70": [1.75, 1.43, 6.16], "O71": [8.4, 0.6, 7.42], "O72": [2.17, 2.29, 0.83], "O73": [9.35, 0.8, 2.59], "O74": [4.86, 10.95, 9.82], "O75": [3.19, 3.01, 7.8], "O76": [5.92, 10.69, 6.22], "O77": [4.64, 3.03, 10.05], "O78": [1.69, 10.52, 7.75], "O79": [6.51, 0.75, 10.94], "O80": [1.98, 6.66, 0.03], "O81": [2.07, 10.57, 10.63], "O82": [9.48, 6.91, 1.29], "O83": [2.92, 5.59, 2.27], "O84": [1.12, 1.07, 3.18], "O85": [2.67, 10.02, 3.59], "O86": [4.35, 5.82, 8.65], "O87": [4.84, 0.18, 3.02], "O88": [6.87, 6.36, 9.53], "O89": [1.31, 7.75, 3.05], "O90": [8.31, 10.37, 0.1], "O91": [0.3, 5.17, 1.65], "O92": [8.21, 0.77, 5.09], "O93": [1.15, 1.26, 10.05], "O94": [5.22, 4.37, 6.32], "O95": [7.29, 8.69, 4.86], "O96": [10.28, 9.82, 2.03], "O97": [6.2, 8.87, 10.42], "O98": [3.42, 2.43, 4.03], "O99": [10.58, 6.01, 3.82], "O100": [10.81, 5.98, 10.52], "O101": [10.35, 9.77, 9.21], "O102": [9.87, 10.46, 6.92], "O103": [5.71, 1.64, 5.25], "O104": [7.9, 3.68, 4.92], "O105": [0.57, 7.92, 8.5], "H106": [10.61, 3.66, 6.79]}}, "gap_in_hse06_ev": 4.3, "gap_in_r2scan_ev": 3.21, "levels": [{"charges": "+1/0", "above_valence_edge_in_hse06_ev": 3.9, "below_conduction_edge_in_hse06_ev": 0.4, "above_valence_edge_in_r2scan_ev": 3.12, "notes_on_hse06": ["Here a carrier lies mainly on the film's atoms beyond the defect's first neighbours at charge 0, in a trap that the film has anyway or that the defect made."]}, {"charges": "0/−1", "above_valence_edge_in_hse06_ev": 4.05, "below_conduction_edge_in_hse06_ev": 0.25, "above_valence_edge_in_r2scan_ev": 3.82, "notes_on_hse06": ["Here a carrier lies mainly on the film's atoms beyond the defect's first neighbours at charge 0 and −1, in a trap that the film has anyway or that the defect made."]}], "states_in_hse06": [{"charge": "+1", "unpaired_electrons": 0, "carriers": "on or beside the defect", "lowest_of_the_charges_tried_at_fermi_levels": "below 3.90 eV", "formation_energy_in_hse06_ev": -3.78, "formation_energy_in_r2scan_ev": -2.93, "correction_included_in_hse06_ev": 0.05, "bonds_of_the_added_H": "O at 0.96 Å", "unpaired_electrons_tried_in_either_method": [0], "starts": {"HSE06": 2, "r²SCAN": 21}, "largest_force_ev_per_angstrom": 0.019, "relaxed_positions_of_atoms_that_moved_over_0.15_angstrom": {"Nb1": [10.41, 2.64, 9.75], "Nb16": [7.84, 5.19, 8.54], "Nb17": [1.7, 1.75, 8.09], "Nb21": [4.58, 4.16, 8.18], "O32": [0.52, 3.22, 8.56], "O33": [11.04, 0.78, 7.55], "O60": [10.79, 3.42, 11.33], "O65": [6.44, 3.92, 8.52], "O68": [7.58, 5.5, 6.72], "O69": [9.07, 3.83, 9.14], "O70": [1.83, 1.6, 6.16], "O75": [2.99, 3.15, 7.91], "O105": [0.36, 7.85, 8.35], "H106": [9.93, 6.51, 7.8]}}, {"charge": "0", "unpaired_electrons": 1, "carriers": "some trapped elsewhere in the film", "lowest_of_the_charges_tried_at_fermi_levels": "above 3.90 eV and below 4.05 eV", "formation_energy_in_hse06_ev": 0.13, "formation_energy_in_r2scan_ev": 0.19, "correction_included_in_hse06_ev": 0.02, "bonds_of_the_added_H": "O at 0.96 Å", "atoms_with_most_spin": [{"atom": "Nb17", "spin": 0.61, "from_the_added_atom_angstrom": 5.8, "bonds": "O at 1.97, O at 1.98, O at 1.98, O at 2.00, O at 2.12, O at 2.26 Å"}, {"atom": "Nb21", "spin": 0.1, "from_the_added_atom_angstrom": 5.9, "bonds": "O at 1.78, O at 1.83, O at 1.95, O at 1.98, O at 2.16 Å"}], "other_minima": [{"uncorrected_energy_over_this_in_hse06_ev": 0.07, "unpaired_electrons": 1}, {"uncorrected_energy_over_this_in_hse06_ev": 2.18, "unpaired_electrons": 1, "carriers": "on or beside the defect"}], "unpaired_electrons_tried_in_either_method": [1], "starts": {"HSE06": 3, "r²SCAN": 27}, "largest_force_ev_per_angstrom": 0.04, "relaxed_positions_of_atoms_that_moved_over_0.15_angstrom": {"Nb1": [10.41, 2.65, 9.74], "Nb16": [7.81, 5.16, 8.53], "Nb17": [1.71, 1.66, 8.05], "Nb21": [4.54, 4.16, 8.22], "Nb29": [9.93, 0.39, 5.9], "O32": [0.43, 3.11, 8.46], "O33": [11.04, 0.62, 7.46], "O46": [10.59, 11.15, 4.45], "O60": [10.81, 3.44, 11.32], "O65": [6.45, 3.89, 8.49], "O69": [9.06, 3.84, 9.18], "O70": [1.91, 1.69, 6.08], "O75": [3.01, 3.18, 8.0], "O93": [1.09, 1.37, 10.2], "O98": [3.49, 2.46, 3.85], "O100": [10.94, 6.06, 10.46], "O102": [9.7, 10.27, 6.87], "O105": [0.33, 7.85, 8.3], "H106": [9.87, 6.55, 7.76]}}, {"charge": "−1", "unpaired_electrons": 2, "carriers": "some trapped elsewhere in the film", "lowest_of_the_charges_tried_at_fermi_levels": "above 4.05 eV", "formation_energy_in_hse06_ev": 4.18, "formation_energy_in_r2scan_ev": 4.02, "correction_included_in_hse06_ev": 0.03, "bonds_of_the_added_H": "O at 0.96 Å", "atoms_with_most_spin": [{"atom": "Nb17", "spin": 0.62, "from_the_added_atom_angstrom": 5.8, "bonds": "O at 1.97, O at 1.98, O at 1.98, O at 2.00, O at 2.13, O at 2.25 Å"}, {"atom": "Nb9", "spin": 0.47, "from_the_added_atom_angstrom": 8.7, "bonds": "O at 1.81, O at 1.98, O at 2.02, O at 2.04, O at 2.06, O at 2.17 Å"}, {"atom": "Nb10", "spin": 0.11, "from_the_added_atom_angstrom": 6.2, "bonds": "O at 1.81, O at 1.86, O at 1.91, O at 2.02, O at 2.19, O at 2.23 Å"}, {"atom": "Nb21", "spin": 0.11, "from_the_added_atom_angstrom": 5.8, "bonds": "O at 1.78, O at 1.83, O at 1.96, O at 1.98, O at 2.15 Å"}], "other_minima": [{"uncorrected_energy_over_this_in_hse06_ev": 0.32, "unpaired_electrons": 0}, {"uncorrected_energy_over_this_in_hse06_ev": 0.64, "unpaired_electrons": 0, "carriers": "on or beside the defect"}], "unpaired_electrons_tried_in_either_method": [0, 2], "starts": {"HSE06": 4, "r²SCAN": 21}, "largest_force_ev_per_angstrom": 0.045, "relaxed_positions_of_atoms_that_moved_over_0.15_angstrom": {"Nb1": [10.44, 2.64, 9.75], "Nb16": [7.82, 5.15, 8.54], "Nb17": [1.72, 1.65, 8.06], "Nb21": [4.55, 4.15, 8.22], "Nb25": [0.75, 5.14, 11.79], "Nb29": [9.94, 0.4, 5.9], "O32": [0.45, 3.12, 8.47], "O33": [11.03, 0.63, 7.49], "O60": [10.82, 3.44, 11.32], "O65": [6.47, 3.88, 8.49], "O69": [9.08, 3.84, 9.18], "O70": [1.89, 1.67, 6.1], "O75": [3.02, 3.17, 8.0], "O93": [1.1, 1.36, 10.2], "O98": [3.47, 2.48, 3.87], "O102": [9.71, 10.28, 6.88], "O105": [0.34, 7.85, 8.31], "H106": [9.86, 6.55, 7.76]}}], "notes_on_the_results": {"warnings": ["A later check found that this learned potential's quench tends to leave Nb₂O₅ too open. We haven't tested how that affects the defects."]}}